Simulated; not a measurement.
{"material": "amorphous Co₆₅Zr₁₅Fe₁₄B₆", "nominal_atomic_percent": {"B": 6.0, "Co": 65.0, "Fe": 14.0, "Zr": 15.0}, "how_its_cells_were_made": "The learned potential PET-OMat-S 1.0 cooled 4 melts of about 100 atoms (starting temperature 3100 to 3600 K) at 85 to 98 K/ps, with its pressure corrected to DFT's, to 45% of their starting temperature, and then to 300 K in a few ps. VASP, in r²SCAN at one k-point, with collinear spin from a ferromagnetic start, then relaxed each glass's atoms and volume at 0 K. So fast a quench leaves more disorder than a real glass has, and the composition may really crystallise or unmix.", "cell": "Number 2 of 4. One cell's values scatter about the glass's.", "atoms_in_the_cell": {"B": 6, "Co": 66, "Fe": 14, "Zr": 15}, "structure": {"method": "A learned potential's quench, relaxed in r²SCAN by VASP.", "cubic_cell_side_angstrom": 10.776, "positions_angstrom": {"B": [[8.87, 9.45, 0.19], [5.08, 5.88, 8.85], [1.71, 5.56, 8.44], [2.27, 7.13, 8.32], [5.88, 9.5, 10.06], [2.29, 3.23, 3.72]], "Co": [[1.25, 6.87, 4.25], [4.47, 6.94, 2.89], [3.25, 6.22, 9.79], [3.17, 3.67, 5.65], [4.77, 4.27, 10.11], [8.14, 2.88, 7.38], [2.1, 8.8, 7.39], [7.62, 8.18, 9.7], [10.51, 4.7, 8.83], [4.73, 9.65, 2.83], [2.46, 6.18, 6.33], [8.75, 0.01, 7.83], [6.67, 6.82, 7.84], [0.5, 9.29, 0.3], [6.79, 5.95, 10.15], [4.42, 1.35, 2.21], [10.74, 10.57, 4.31], [3.68, 4.68, 7.86], [3.76, 1.51, 6.41], [2.29, 1.95, 8.2], [0.9, 4.58, 4.71], [7.47, 4.44, 5.53], [2.01, 2.11, 1.82], [6.44, 5.62, 3.12], [8.4, 7.22, 3.19], [3.62, 1.8, 10.72], [3.92, 9.87, 6.39], [5.58, 3.3, 6.57], [5.36, 10.69, 4.82], [1.11, 4.3, 2.25], [0.28, 2.33, 3.54], [4.19, 7.5, 7.65], [6.19, 8.17, 3.89], [9.85, 8.81, 9.16], [4.44, 2.55, 8.55], [7.49, 10.53, 9.87], [10.45, 5.24, 0.49], [0.69, 6.84, 9.75], [0.2, 0.42, 1.9], [6.27, 9.29, 8.1], [7.01, 2.44, 2.37], [2.81, 8.56, 3.04], [5.21, 7.73, 9.69], [6.7, 0.2, 2.91], [8.42, 4.16, 9.79], [8.31, 1.9, 9.44], [9.0, 1.19, 3.31], [2.38, 8.56, 9.84], [9.69, 5.82, 5.06], [9.88, 0.3, 10.26], [9.88, 3.66, 6.03], [9.07, 6.49, 9.42], [3.06, 5.35, 3.92], [8.35, 5.79, 1.17], [5.01, 6.21, 0.82], [3.62, 7.85, 5.13], [1.39, 1.07, 10.5], [0.98, 10.27, 8.85], [5.19, 10.57, 0.75], [8.54, 5.42, 7.34], [4.01, 8.45, 0.75], [10.45, 6.19, 2.72], [8.43, 8.31, 7.26], [6.67, 4.32, 1.13], [7.71, 6.92, 5.46], [10.43, 9.7, 6.71]], "Fe": [[7.64, 2.04, 5.08], [1.35, 4.05, 7.17], [2.58, 10.29, 1.17], [8.18, 0.52, 1.16], [9.75, 7.63, 0.79], [6.48, 4.29, 8.38], [9.13, 9.49, 2.42], [5.82, 8.46, 6.1], [9.76, 1.24, 5.85], [1.66, 0.21, 6.65], [10.0, 8.16, 4.65], [0.64, 8.87, 2.68], [1.53, 8.98, 5.15], [1.27, 2.29, 5.63]], "Zr": [[6.18, 2.07, 10.66], [6.78, 8.34, 1.32], [2.63, 0.51, 3.95], [4.04, 4.0, 1.81], [3.85, 10.49, 9.06], [5.19, 2.62, 4.25], [8.82, 4.1, 3.33], [2.01, 6.73, 1.32], [9.97, 2.67, 0.83], [1.96, 3.88, 10.18], [0.06, 6.95, 7.08], [8.0, 9.91, 5.08], [10.58, 2.05, 8.36], [5.14, 5.73, 5.66], [6.28, 0.94, 7.28]]}}, "density": {"method": "The volume that VASP's r²SCAN gave after the learned potential's quench.", "known_error": "Against 31 measured amorphous metals it was 3% high on average, and its root-mean-square error in a change was 9%.", "g_per_cm3": 8.1}}